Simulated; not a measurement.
{"formula": "CrFeP2", "space_group": "Pmn2_1", "property": "a calculation that gave no result", "of": {"calculation": "magnetocrystalline anisotropy", "settings": {"functional": "r2SCAN", "self-consistent": false}}, "method": {"name": "magnetocrystalline anisotropy, for the crystal as relaxed in r²SCAN", "program": "dft"}, "notes": ["The remaining notes are on the crystal's structure and ground state.", "r²SCAN puts the magnetic metals Cr, Fe and Co too low in energy beside many of their compounds, so one that has been made can seem unstable, most of all where that element is among its competing phases.", "r²SCAN can give a metal moments that are too large, or that the real one lacks, and can choose the wrong order."], "caution": "The crystal's structure or ground state is in some doubt; see the notes after the results.", "structure": {"cell": {"a": 3.248, "b": 5.192, "c": 5.854}, "sites": [["Cr", "2a", 0, 0.2447, 0], ["Fe", "2a", 0, 0.7479, 0.1036], ["P", "2a", 0, 0.0669, 0.3739], ["P", "2a", 0, 0.5565, 0.7269]], "relaxed_in": "r²SCAN", "starting_structure": "a calculated one from the Open Quantum Materials Database"}, "ground_state": {"method": "r²SCAN", "program": "dft", "energy_above_hull_meV_per_atom": 55, "magnetic_order": "ferromagnetic"}, "notes_on_the_results": {"notes": ["The anisotropy is not settled, since the spins' response to spin–orbit coupling comes out unstable. An unstable response may be the method's fault, or the calculated collinear order may be no minimum.", "The remaining notes are on the crystal's structure and ground state.", "Another structure of this formula, one from the Materials Project in space group Pmc2_1, lies 16 meV per atom below the crystal."]}, "run_times": {"this_calculation": ["r²SCAN single point with force-theorem magnetic anisotropy, stopped by an error, 3 runs (8 atoms, 432 k-points, spin-polarised): 42 to 81 s each on 16 vCPUs, summing to 3.0 min."]}}